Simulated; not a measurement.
{"material": "amorphous Hf₈₂Sc₁₈ oxynitride with 24% N", "nominal_atomic_percent": {"Hf": 30.31, "N": 15.13, "O": 47.91, "Sc": 6.65}, "how_its_cells_were_made": "The learned potential PET-MAD-S 1.6 cooled 6 melts of about 101 atoms (starting temperature 4200 to 4500 K) at 93 to 99 K/ps, with its pressure corrected to DFT's, to 45% of their starting temperature, and then to 300 K in a few ps. VASP, in r²SCAN+rVV10 without spin, then relaxed each glass's atoms and volume at 0 K. Springs kept the hot anions from pairing. So fast a quench leaves more disorder than a real glass has, and the composition may really crystallise or unmix.", "cells": 6, "density": {"method": "The volume that VASP's r²SCAN+rVV10 gave after the learned potential's quench.", "known_error": "It was 4% from the measured density (root mean square) in 45 oxide glasses and dense films.", "g_per_cm3": 8.86}, "thermal_conductivity": {"method": "Calculated by the harmonic theory of Allen and Feldman, in r²SCAN+rVV10 without spin, by our plane-wave PAW DFT code. That relaxed each cell's atoms again at its volume, to 0.003 eV/Å, and found its force constants by perturbation theory, at 500 eV and Γ. They were interpolated to 4×4×4 wavevectors, with the long-ranged forces of the Born charges. A mode's diffusivity sums its couplings to the others by the heat flux, and we gave that sum's delta function a Gaussian's standard deviation of 1.1 to 1.2 meV, which is four spacings of the lower half of the modes. The modes have Bose–Einstein statistics, and the structure is frozen at every temperature. Anharmonicity, the long free paths of sound waves, any electrons' heat and a film's interfaces are left out.", "known_error": "It usually reads low, and it failed its check on films. For about 55 bulk oxide glasses at room temperature, it gave a median 0.8 of the measured value, and 0.65 to 1.1 for eight in ten. About a quarter of those were measured as diffusivities, which we multiplied by our own heat capacities. For 19 oxide and nitride films the median was 0.8 too, but that range was 0.5 to 1.6, and it predicted the changes between one laboratory's films no better than assuming none. In–Zn and In–Ga–Zn oxides read 0.45 to 0.75, and no oxide of Hf or Zr could be checked. Other temperatures are nearly unchecked, and the cold values can be much lower still, as Si₃N₄'s was at 100 K.", "numerical_tests": "In tests on three to fourteen oxide cells each, other k-points, a higher cutoff or HSE06 moved the value at 300 K by under 2%. Twice the atoms moved Al₂O₃'s by 2%, and SiO₂'s by −1 ± 8%. VASP's force constants, with our own sum, agreed within 3% in two cells.", "cautions": ["Some of these results are doubtful; see the notes after them."], "at_300_k_w_per_m_k": 0.82, "its_standard_error_over_the_cells": 0.01, "by_cell_at_300_k_w_per_m_k": {"1": 0.794, "2": 0.82, "3": 0.792, "4": 0.855, "5": 0.862, "6": 0.795}, "thermal_diffusivity_at_300_k_mm2_per_s": 0.328, "by_temperature_w_per_m_k": {"100 K": 0.402, "150 K": 0.555, "200 K": 0.672, "250 K": 0.758, "300 K": 0.82, "400 K": 0.897, "500 K": 0.94, "600 K": 0.965}, "notes_on_the_results": {"cautions": ["In cells 4 and 6, some interpolated modes away from Γ are imaginary, and are left out."]}}, "minimum_thermal_conductivity": {"method": "Cahill and Pohl's formula, for comparison, with the speeds of sound from Voigt's averages of VASP's r²SCAN+rVV10 elastic constants. For those a learned potential proposed how the ions follow a strain.", "known_error": "For about 75 oxides and nitrides, the value at 300 K was a median 1.0 times the measured one, and 0.7 to 1.6 for eight in ten. Such cells' Young's moduli average about a fifth under the measured ones, so the speeds are probably a tenth low.", "longitudinal_and_transverse_speeds_km_per_s": [4.94, 2.58], "at_300_k_w_per_m_k": 0.93, "at_high_temperature_w_per_m_k": 1.0}, "thermodynamics": {"method": "Our harmonic sums over the same r²SCAN+rVV10 modes of our DFT code, at constant volume.", "known_error": "They weren't checked against measurements. They leave out anharmonicity, expansion, the glass transition and the configurational entropy.", "heat_capacity_j_per_g_k": {"100 K": 0.119, "150 K": 0.177, "200 K": 0.223, "250 K": 0.257, "300 K": 0.282, "400 K": 0.315, "500 K": 0.333, "600 K": 0.344}, "vibrational_entropy_at_300_k_j_per_k_and_mole_of_atoms": 20.2, "zero_point_energy_mev_per_atom": 67.5}, "vibrations": {"method": "Our sums over the same harmonic r²SCAN+rVV10 modes and Allen–Feldman diffusivities of our DFT code, with the cells pooled. A participation ratio is 1 where all atoms share a mode's energy equally.", "known_error": "They weren't checked against measurements. In four cells of various glasses, VASP's wavenumbers agreed within about 5 cm⁻¹ (root mean square). So small a cell describes the lowest band poorly, and overstates a localised mode's participation ratio.", "columns": ["per cent of the modes", "their mean diffusivity in mm²/s", "per cent of the conductivity at 300 K", "their mean participation ratio at Γ", "per cent of the infrared intensity at Γ, by the Born charges of every cell"], "by_wavenumber_per_cm": {"0 to 50": [1.7, 0.889, 6.0, 0.18, 0.2], "50 to 100": [8.3, 0.462, 15.2, 0.23, 0.7], "100 to 150": [10.8, 0.371, 15.6, 0.25, 1.3], "150 to 200": [8.7, 0.326, 10.8, 0.3, 2.9], "200 to 250": [7.6, 0.255, 7.1, 0.33, 5.7], "250 to 300": [6.5, 0.241, 5.4, 0.31, 10.1], "300 to 350": [7.1, 0.277, 6.4, 0.32, 15.9], "350 to 400": [7.0, 0.307, 6.6, 0.33, 15.1], "400 to 450": [7.0, 0.322, 6.5, 0.33, 14.0], "450 to 500": [7.2, 0.31, 5.9, 0.31, 11.0], "500 to 550": [6.6, 0.289, 4.6, 0.29, 7.2], "550 to 600": [5.7, 0.275, 3.5, 0.28, 5.6], "600 to 650": [4.4, 0.261, 2.3, 0.27, 3.7], "650 to 700": [3.4, 0.265, 1.6, 0.25, 2.0], "700 to 750": [3.4, 0.263, 1.5, 0.21, 1.7], "750 to 800": [2.6, 0.165, 0.6, 0.12, 1.5], "800 to 850": [1.4, 0.077, 0.1, 0.06, 1.0], "850 to 900": [0.4, 0.026, 0.0, 0.03, 0.3], "900 to 950": [0.1, 0.025, 0.0, 0.01, 0.1]}}, "dielectric_response": {"method": "Perturbation theory in r²SCAN+rVV10 by our DFT code, on a shifted 2×2×2 mesh, with the ions' part from the harmonic modes at Γ. One soft mode can dominate that part in a cell, so these are medians over every cell.", "known_error": "These weren't themselves checked against measurements. In 356 oxide cells both constants were a median 2% above those of a method in VASP, whose static constant erred by about 25% against measured oxides. That one was 1.6 to 1.8 times too high for five of nine films with much La or Zr, and only 0.4 to 0.6 of the four highest measured constants, those of Nb₂O₅, SrTa₂O₆, LaLuO₃ and a bismuth borate.", "electronic_dielectric_constant": 5.16, "static_dielectric_constant": 23.6, "mean_born_charges_e": {"Hf": 4.91, "N": -3.23, "O": -2.62, "Sc": 3.81}}, "run_times": ["r²SCAN+rVV10 relaxation, perturbation theory with a field and Allen–Feldman sums in our DFT code, 6 runs (100 to 103 atoms): 856 to 1,057 s each on 16 vCPUs (AMD EPYC)."]}